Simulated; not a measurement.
{"material": "amorphous C₅₅B₄₀H₅ at 2.944 g/cm³", "nominal_atomic_percent": {"B": 40.0, "C": 55.0, "H": 5.0}, "how_its_cells_were_made": "Learned potentials (NEPs) cooled 6 melts of about 103 atoms (starting temperature 4000 K) at 8.8 to 560 K/ps, at the stated density. Of several coolings of each, the amorphous one of lowest energy was annealed by the learned potential PET-MAD. The amorphous ones were 6 from NEP89. VASP, in r²SCAN+rVV10 without spin, then relaxed each glass's atoms at 0 K. Springs hindered gas molecules from forming while it was hot. The density is an input. So fast a quench leaves far more dangling bonds than a real film has, and the composition may really crystallise or unmix.", "cell": "Number 1 of 6. One cell's values scatter about the glass's.", "atoms_in_the_cell": {"B": 41, "C": 56, "H": 5}, "structure": {"method": "A learned potential's quench, last relaxed in r²SCAN+rVV10 by our DFT code.", "cubic_cell_side_angstrom": 8.583, "positions_angstrom": {"B": [[8.45, 3.03, 0.58], [3.05, 7.72, 4.87], [2.34, 4.03, 5.96], [4.4, 4.65, 1.76], [0.01, 2.42, 2.8], [3.25, 1.89, 6.47], [5.53, 3.89, 0.82], [4.15, 1.0, 0.78], [2.77, 2.81, 3.88], [7.38, 1.53, 7.38], [2.59, 4.78, 3.65], [3.67, 2.69, 8.11], [5.53, 7.74, 4.21], [5.82, 4.01, 2.7], [7.95, 0.19, 0.04], [5.77, 6.52, 2.9], [6.06, 1.81, 5.69], [5.59, 1.08, 7.14], [1.83, 4.29, 1.58], [5.34, 7.93, 6.85], [5.08, 4.32, 4.61], [2.31, 1.54, 8.39], [2.27, 7.79, 1.34], [0.63, 1.09, 7.5], [8.53, 3.55, 6.02], [7.44, 0.02, 4.61], [4.11, 4.07, 3.34], [7.07, 4.07, 7.5], [6.99, 7.25, 6.94], [5.96, 8.26, 0.63], [1.47, 1.45, 5.82], [5.81, 5.29, 5.85], [4.5, 0.75, 5.87], [0.78, 7.45, 6.25], [6.06, 6.94, 5.65], [4.9, 6.11, 4.71], [8.35, 1.28, 1.26], [4.41, 3.44, 6.69], [2.76, 0.11, 6.45], [2.14, 6.09, 0.7], [1.95, 3.26, 8.49]], "C": [[5.0, 1.79, 8.41], [0.35, 3.77, 1.93], [2.67, 1.51, 2.97], [6.25, 6.06, 8.58], [8.22, 5.09, 7.82], [3.31, 4.11, 0.53], [6.6, 8.03, 3.0], [4.8, 4.93, 7.01], [6.09, 0.4, 1.98], [0.65, 8.1, 7.62], [4.3, 0.11, 4.44], [1.89, 4.33, 7.39], [3.21, 8.09, 7.79], [5.81, 4.77, 8.14], [7.22, 2.74, 8.28], [3.45, 6.31, 5.51], [7.89, 5.09, 3.96], [6.44, 2.58, 3.03], [4.31, 7.17, 7.8], [3.12, 6.67, 1.91], [8.51, 1.92, 6.2], [0.7, 6.26, 2.41], [5.17, 6.94, 0.5], [7.8, 3.86, 4.73], [3.78, 5.95, 7.13], [3.95, 0.81, 3.23], [2.34, 5.35, 5.12], [6.78, 5.28, 2.9], [7.59, 6.36, 8.15], [2.88, 0.26, 0.36], [1.72, 7.99, 3.99], [7.46, 1.52, 5.05], [2.77, 5.29, 8.12], [0.62, 4.81, 6.74], [8.09, 8.25, 3.26], [0.98, 5.91, 5.73], [4.55, 6.28, 1.79], [0.34, 0.76, 2.63], [6.6, 0.02, 7.76], [8.49, 6.27, 4.7], [0.5, 7.14, 3.6], [2.09, 5.63, 2.39], [2.43, 2.64, 5.37], [7.62, 2.59, 3.98], [4.69, 0.79, 2.14], [0.93, 7.0, 1.13], [6.77, 4.06, 5.84], [6.73, 1.76, 1.77], [8.55, 7.38, 0.14], [5.43, 3.15, 5.58], [7.64, 7.32, 5.48], [1.63, 0.54, 3.07], [8.31, 5.07, 2.54], [0.94, 2.04, 0.18], [1.59, 8.51, 5.4], [6.09, 2.49, 0.6]], "H": [[5.68, 2.01, 3.54], [0.13, 4.88, 0.17], [2.68, 1.93, 1.96], [4.06, 2.84, 3.42], [1.83, 3.68, 3.57]]}}, "density": {"method": "It's an input.", "g_per_cm3": 2.94}, "pressure": {"method": "The static pressure at that density, in r²SCAN+rVV10 by our DFT code.", "known_error": "It was within 1.5 GPa of VASP's in 19 films. It depends on the quench, and isn't a prediction of a deposited film's stress.", "caution": "Some of these results are doubtful; see the notes after them.", "gpa": 23.3, "notes_on_the_results": {"caution": ["At this density the quenched network is strongly compressed, so the values below aren't those of a film that is free of stress."]}}, "thermal_conductivity": {"method": "Calculated by the harmonic theory of Allen and Feldman, in r²SCAN+rVV10 without spin, by our plane-wave PAW DFT code. That relaxed the cell's atoms again at its volume, to 0.003 eV/Å, and found its force constants by perturbation theory, at 500 eV and the k-point (¼, ¼, ¼). They were interpolated to 4×4×4 wavevectors. The long-ranged forces of the Born charges are left out in this cell, where the filled and empty levels at that k-point, which may be a defect's, lie within 0.5 eV, and the levels there are smeared by 0.05 eV. A mode's diffusivity sums its couplings to the others by the heat flux, and we gave that sum's delta function a Gaussian's standard deviation of 2.6 meV, which is four spacings of the lower half of the modes. The modes have Bose–Einstein statistics, and the structure is frozen at every temperature. Anharmonicity, the long free paths of sound waves, any electrons' heat and a film's interfaces are left out.", "known_error": "It failed its check, and can read far too low. For 17 films of silicon nitride, silicon and carbon at room temperature, it gave a median 0.7 of the measured value, and 0.4 to 1.0 for eight in ten. It told them apart no better than one constant does. Hydrogenated silicon came out at a third of the measured value, and a bulk diamond-like carbon at under a tenth. Three carbon films read 0.8 to 1.5 at room temperature, and 0.4 to 0.9 at 100 K.", "cautions": ["Some of these results are doubtful; see the notes after them."], "at_300_k_w_per_m_k": 1.97, "along_x_y_and_z_at_300_k_w_per_m_k": [1.91, 2.17, 1.82], "by_temperature_w_per_m_k": {"100 K": 0.448, "150 K": 0.869, "200 K": 1.29, "250 K": 1.66, "300 K": 1.97, "400 K": 2.42, "500 K": 2.71, "600 K": 2.9}, "notes_on_the_results": {"cautions": ["In this cell, halving or doubling the Gaussian changes the value at 300 K by 11%.", "In this cell, halving or doubling the Gaussian changes the value at 100 K by 34%."]}}, "run_times": ["r²SCAN+rVV10 relaxation, perturbation theory and Allen–Feldman sums in our DFT code (102 atoms): 252 s on 16 vCPUs (Intel Xeon)."]}